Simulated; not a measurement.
{"fragment": "SiHI2", "formula": "SiHI2", "face": "CoSi(100)", "about": "Part of a network of reactions for the thermal atomic layer deposition of CoSi on itself. The slab was cut from the crystal at rev-vdW-DF2's lattice (a = 4.419 Å), and is 7.5 Å thick, with its lowest 50% of atoms held and Co and Si outermost. In rev-vdW-DF2 it had the lowest surface energy, by only 1 to 3%, of 29 endings of 6 low-index faces that aren't polar, each in its smallest cell, at chemical potentials midway between those of the film's equilibria with its two neighbouring solids. In rev-vdW-DF2's tests of this slab with Cl, CO and an adatom, a finer k-mesh than the energies' moved an energy of adsorption by up to 0.008 eV (0.5%), a wider cell (where the site was the same) by 0.005 eV (0.3%), and more held layers by 0.01 eV (0.7%), where the percentages are of those energies' mean size. The clean slab has no moment in rev-vdW-DF2, but r²SCAN+rVV10 has a magnetic state that is 20 meV an atom lower, which isn't used.", "method": "Plane-wave PAW DFT. rev-vdW-DF2 made the structures and vibrations, from starts that learned potentials proposed, and r²SCAN+rVV10, optB88-vdW and RPBE are single points on those structures. optB88-vdW is close kin to rev-vdW-DF2, so their agreement shows little, and RPBE has no dispersion, so it binds large fragments too weakly. A star marks what is adsorbed. Each fragment is alone in its cell on a clean face, where a film that grows is crowded and rough. Energies are electronic, with no zero-point energy unless they say so. The slab is Co48Si48, with its lowest 48 atoms held, in a cell of 1.17 nm² by 25 Å, with a dipole correction. Its k-mesh is 2×2 shifted for structures and 3×3 for energies, which are extrapolated from a Gaussian smearing of 0.2 eV. Each energy had a search for lower electronic states. rev-vdW-DF2's also tested for a magnet, and the other methods have spin only where it found one. Free molecules and solids were relaxed in rev-vdW-DF2 too, in cells and meshes of their own, and each method has one cutoff for them and the slab. Atoms count as bonded within 1.22 times the sum of their covalent radii plus 0.1 Å, and hollows of different stacking aren't told apart. Wavenumbers are with the slab held still, so by the reduced mass the stretch of a bond to one of its atoms is too low, by up to about half where that atom is much the lighter.", "search": "The learned potential PET-MAD relaxed 112 starts, which were made by docking it at random sites. It then tried 64 changes to the lowest. Another learned potential relaxed 144 more starts. DFT relaxed 4 of the proposed structures.", "known_errors": ["Against 9 binding energies of H, O and small molecules on Ru, Rh and Ir, derived from measurements, the mean absolute error was 0.33 eV (29% of the mean size) in rev-vdW-DF2, 0.49 (43%) in r²SCAN+rVV10, 0.33 (29%) in optB88-vdW and 0.29 (25%) in RPBE. In rev-vdW-DF2, all of them were too strong. RPBE's error is mostly that of NH₃ and two alkanes, which it binds too weakly or not at all. In rev-vdW-DF2, 7 differences between them of over 0.2 eV (0.61 on average) were 25% off, and 100% had the right sign. So rev-vdW-DF2 missed our pass mark (0.2 eV and 25%, with differences under 50% off and 85% right in sign). Trends between faces are barely tested. No measured case had a halogen, a precursor or a large ligand, or was on Mo or a compound.", "A random 75 early fragments were searched again, about three times as hard and from another seed. In rev-vdW-DF2 that found a state over 0.1 eV lower (3% of a mean formation energy) in 6 of them, by at most 0.8 eV. The larger ones among them had had about 50 to 65 starts on PET-MAD, where later ones have 112."], "first_starts_that_became_something_else_on_PET-MAD": {"SiHI* + I*": 33, "SiH* + 2 I*": 5, "H* + 2 I* + Si*": 3, "SiI2* + H*": 3, "others": 1}, "formation_energy_eV": {"reaction": "2 HI(g) + SiH4(g) → SiHI2* + 2.5 H2(g)", "rev-vdW-DF2": -3.84, "r²SCAN+rVV10": -4.13, "optB88-vdW": -3.66, "RPBE": -2.48, "range": "1.65 eV, 47% of their mean size (0.47 eV without RPBE)", "signs": "agree"}, "in_rev-vdW-DF2": {"bonded": "I to 1 Co and 1 Si; Si to 2 Co and 3 Si; H to 1 Co; I to 1 Co", "bonds_to_the_slab_Å": {"I1–Co(s)": [2.63], "I1–Si(s)": [3.13], "Si2–Co(s)": [2.24, 2.26], "Si2–Si(s)": [2.7, 2.81, 2.87], "H3–Co(s)": [1.59], "I4–Co(s)": [2.67]}, "own_bonds_Å": {"I1–Si2": 2.75, "Si2–H3": 1.78, "Si2–I4": 2.67}, "bader_charge_e": -0.06, "bader_charges_e": {"I1": -0.27, "Si2": 0.84, "H3": -0.34, "I4": -0.28}, "work_function_eV": {"clean": 4.79, "with_it": 4.64}, "d_band_centre_of_the_bonded_atoms_when_clean_eV": -1.12, "largest_move_of_a_slab_atom_Å": 0.18, "wavenumbers_cm-1": "41 42 55 65 91 102 227 236 336 427 632 1586", "poses_and_their_eV_above_it_on_the_structures_mesh": [["I to 1 Co and 1 Si; Si to 2 Co and 3 Si; H to 1 Co; I to 1 Co", 0.0], ["I to 1 Co (×2); Si to 2 Co and 3 Si; H to 1 Co", 0.06], ["I to 1 Co (×2); Si to 1 Co", 0.14], ["I to 1 Co and 1 Si (×2); Si to 2 Co and 3 Si", 0.16]], "structure_Å": "I1 0.00 0.00 2.48; Si2 -0.89 -2.32 1.31; H3 -2.62 -2.09 1.65; I4 0.09 -4.44 2.60; Si(s) 1.38 -1.20 -0.05; Co(s) 0.26 0.90 0.03; Co(s) -0.27 -2.73 -0.83; Si(s) -1.36 -0.50 -0.78; Si(s) -1.90 -4.39 -0.11; Co(s) -2.74 -2.19 0.06; Co(s) 0.26 -5.26 0.06"}, "run_times": ["a search for a fragment's poses with the learned potential PET-MAD (100 atoms): 1,032 s on 16 vCPUs (AMD EPYC).", "relaxations with a learned potential, and not DFT (100 atoms): 24 s on one shared H100.", "rev-vdW-DF2 relaxation of a slab, 5 runs (96 to 100 atoms): 26 to 146 s each on 16 vCPUs (AMD EPYC).", "rev-vdW-DF2 single point on a slab, with a search for lower electronic states, 4 runs (96 to 100 atoms): 18 to 923 s each on 16 vCPUs (AMD EPYC, Intel Xeon).", "r²SCAN+rVV10 single point on a slab, with a search for lower electronic states, 2 runs (96 to 100 atoms): 173 to 252 s each on 16 vCPUs (AMD EPYC).", "optB88-vdW single point on a slab, with a search for lower electronic states, 2 runs (96 to 100 atoms): 42 to 95 s each on 16 vCPUs (AMD EPYC).", "RPBE single point on a slab, with a search for lower electronic states, 2 runs (96 to 100 atoms): 36 to 44 s each on 16 vCPUs (AMD EPYC).", "rev-vdW-DF2 force constants of an adsorbate by finite differences in the DFT code (100 atoms): 544 s on 16 vCPUs (AMD EPYC)."]}